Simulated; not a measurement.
{"formula": "MgIrAsO6", "space_group": "P-31c", "property": "Mössbauer parameters", "of": {"nucleus": "193Ir"}, "method": {"name": "r²SCAN", "program": "dft", "known_error": "These runs use the DFT code's usual PAW data, as the ground state did."}, "notes": ["The hyperfine field rests on the calculated magnetic order, leaves out its orbital and dipolar parts, which can be as large, and isn't given as a value. It has hardly been tested at this nucleus, and may be several times off.", "Spin–orbit coupling is left out, which can move the gradients at and beside Ir. In our tests it moved some heavy elements' by next to nothing, and Bi's in Bi₂Se₃ by over half.", "The gradients are those of the magnetic state, whose order, uneven filling of the orbitals or slight distortion can give a site a gradient or an asymmetry that the structure's symmetry forbids.", "The gradient at Ir depends on how its open d shell is filled, which spin–orbit coupling, left out here, can change. In our tests on four salts of Fe with nearly degenerate d orbitals, the splittings were mostly 1.6 to 3 times too large.", "The remaining notes are on the crystal's structure and ground state.", "Without a U, r²SCAN can turn an insulating oxide or halide with moments into a metal.", "The magnetic orders were compared without spin–orbit coupling, which is strong on Ir, and can change which is lowest.", "r²SCAN can give a metal moments that are too large, or that the real one lacks, and can choose the wrong order."], "caution": "The crystal's structure or ground state is in some doubt; see the notes after the results.", "structure": {"cell": {"a": 4.971, "c": 8.856}, "sites": [["Mg", "2b", 0, 0, 0], ["Ir", "2c", "1/3", "2/3", 0.25], ["As", "2d", "2/3", "1/3", 0.25], ["O", "12i", 0.0172, 0.3614, 0.6364]], "relaxed_in": "r²SCAN", "starting_structure": "a calculated one from the Alexandria database"}, "values": {"sites": {"Ir": {"isomer_shift_mm_per_s": -0.12, "quadrupole_splitting_mm_per_s": 0.93, "Vzz_1e21_V_per_m2": 6.01, "asymmetry": 0, "Vzz_axis": "along c", "contact_hyperfine_field_T": null}}}, "ground_state": {"method": "r²SCAN", "program": "dft", "energy_above_hull_meV_per_atom": 69, "magnetic_order": "antiferromagnetic"}, "notes_on_the_results": {"notes": ["The parameters are for atoms at rest. Velocities are for the γ ray of 73 keV. The splitting has the sign of eQVzz, for the ground level's tabulated quadrupole moment Q of +751 mb (Stone, IAEA, INDC(NDS)-0833, 2021).", "At Ir the calculation gives a contact hyperfine field of size 45.3 T.", "By Löwdin's projections in the DFT code, Ir's d orbitals hold 6.79 electrons, and dxy + dx²−y² − (dxz + dyz)/2 − dz² is −0.13, with z along the axis of Vzz. These counts move charge from anions to cations, so they compare only between sites with like neighbours, and to about 0.03 electron. A positive imbalance makes Vzz more positive, but uneven p orbitals, which aren't counted, often outweigh it.", "The isomer shift is against Ir metal, from the density at the nucleus by a straight line that is fitted to the measured shifts of 7 sites. So few sites make the known error itself unsure, and five of them are complex ions, which we calculated in salts of our own choice.", "The remaining notes are on the crystal's structure and ground state.", "By the formula's charges, its Ir has four 5d electrons, and in an octahedron spin–orbit coupling usually leaves such an ion with no moment (J = 0). So the real crystal may well have no moments on Ir, and no order of them. In our tests K₂OsBr₆ and Ba₂YIrO₆ kept their moments even with the coupling, though both are really non-magnetic (Warzanowski et al., doi:10.1103/PhysRevB.108.125120, 2023; and Hammerath et al., arXiv:1707.06027, 2017)."]}, "run_times": {"this_property": ["r²SCAN single point with electric field gradients (18 atoms, 1,296 k-points, spin-polarised): 94 s on 16 vCPUs (Intel Xeon).", "r²SCAN single point with electric field gradients on a coarser k-mesh as a check (18 atoms, 600 k-points, spin-polarised): 6.7 min on 4 vCPUs (Intel Xeon).", "r²SCAN single point (18 atoms, 320 k-points, spin-polarised): 28 s on 16 vCPUs (AMD EPYC).", "Together these used 59 vCPU-minutes."]}}